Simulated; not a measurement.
{"property": "formation energy and charge levels of a defect in a 2D semiconductor or insulator", "host": "monolayer PdS₂ (pentagonal)", "formula": "PdS2", "defect": "a vacancy on a site of S beside a vacancy on a site of S", "symbol": "v_S–v_S", "series": ["Atoms on a site of S, beside a vacancy on a site of S, in monolayer PdS₂, with what is put in changing", "Monolayers with a vacancy on the site of an anion beside a vacancy on the site of an anion, with the host changing"], "method": "Plane-wave PAW DFT in our DFT code, on a free-standing monolayer that repeats only in its plane, with no symmetry and no vibrations. r²SCAN+rVV10 made 66 rough relaxations in a cell of 48 sites at one k-point, from different sites, remade bonds, random moves and net spins, and from the lowest neutral shapes among 120 relaxations in the learned potential PET-MAD and in another. r²SCAN+rVV10 relaxed the lowest few at each charge in the main cell of 72 sites at Γ, and HSE06, which has no dispersion here, relaxed the lowest few of those, and each charge's shape at the next. r²SCAN+rVV10 also tried HSE06's lowest. rev-vdW-DF2 relaxed only r²SCAN+rVV10's lowest, or failing that HSE06's. Each of these three functionals has its own lattice, which is held. Forces were brought under 0.025 eV/Å. The charges from −2 to +2 were tried. The screened hybrid is a single point on HSE06's structure. It is r²SCAN with a share of exact exchange that follows the sheet's calculated screening, from 7% at short range to 100% at long range. Spin–orbit coupling is only in the values that name it, which are single points with any moment along the normal. Each listed charge's lowest state in the main cell was tested by our DFT code's search for lower electronic states. A charged cell is corrected to a lone defect by our own form of the dielectric-slab correction (after Komsa and others, Phys. Rev. X 4, 031044), with r²SCAN+rVV10's static polarisabilities and the far atoms' potentials.", "lab_check_and_known_error": "This kind missed its lab check for levels, sites and ionisation energies, and passed it for the type of doping. The levels were measured by tunnelling in Mo and W dichalcogenides on substrates, while these sheets are free, and are themselves uncertain by 0.1 to 0.35 eV. With spin–orbit shifts added, HSE06's one-electron levels missed 21 measured depths by 0.30 eV on average (14% of the gap, against a mark of 10%), mostly by being shallower, and ordered 87% of clearly different pairs rightly. Its charge transition levels missed 12 by 0.29 eV (15%), the screened hybrid's by 0.27 (14%), and both ordered only 55% rightly. HSE06 had the measured type of doping in 24 of 26 cases, and the site, shape or spin in 10 of 14, some of them measured on thicker crystals, and two hosts' ionisation energies missed by 3% on average. Before doubtful measurements were set aside those were 25 of 29, 10 of 15 and, for three hosts, 6%. No formation energy was checked against a measurement. In r²SCAN+rVV10, and mostly in Mo and W dichalcogenides, a cell about twice as large moved formation energies and levels by 0.02 eV on average (under 1% of the mean energy or gap), though a shallow carrier's can move by 0.2. In that functional VASP repeated 49 formation energies to 0.02 eV on average (0.7% of their mean size), and 99 levels to under 0.01 eV (0.3% of the gap). In 59 cases from across this kind, a search with three times the starts found an HSE06 state that was over 0.1 eV lower (4% of a typical gap) at 10 of 195 charges, by up to 0.85 eV, though at none in a Mo or W dichalcogenide.", "definitions": "A defect counts as named while its guests stay near their sites and no other atom leaves its own by most of a bond. Other defects of the same atoms, such as swaps, weren't searched in full. Charge transition levels are thermodynamic, between the lowest shapes and spins found at each charge, and include the weakly screened energy of charging a sheet in vacuum. Of the band gaps, only the screened hybrid's and G₀W₀'s have that energy too, so a level just beyond another method's edge (a negative depth) can be inside a free sheet's gap. The screened hybrid's depths can be a few tenths of an eV too large, as its gap is mostly wider than G₀W₀'s and lacks spin–orbit coupling. A substrate or a dielectric would narrow the gap, and make donors and acceptors shallower. A carrier spreads over the cell if its mean weight on the outer half of the atoms is over 60% of that on all. A charge that is only such a carrier isn't counted, and a method that doesn't hold a charge has no value for its levels. A defect that is positive at mid-gap acts as a donor, and one that is negative as an acceptor, while a neutral one may still be a deep trap. There two charges are given where a level lies within 0.1 eV, and a neutral defect's spread carrier counts as given up. The screening length is 2π times the in-plane polarisability. One-electron levels are Kohn–Sham eigenvalues above that method's valence band, aligned by the far atoms with no charge correction. They're among the ten bands on either side of the last filled one, less those that spread over the cell. Without spin or spin–orbit coupling each holds two electrons. HSE06's solid reservoirs have r²SCAN+rVV10's cells, which are scaled to its own minimum unless they hold layers, chains or molecules. In a limit that is rich in one of the host's elements, the monolayer sets the other's, and no further compound is considered. A method in which the monolayer is unstable against its elements has no such limits. Heights count from the bent sheet, and nearest atoms are in Å from the defect's middle, with z along the normal. Moments are Hirshfeld's. A small v is a vacancy.", "notes": ["HSE06 suits metals poorly, so its formation energies that rest on metallic Pd are less sure, though the levels don't rest on that. In HSE06, r²SCAN+rVV10 and rev-vdW-DF2 that metal has a cohesion of about 3.0, 4.4 and 4.0 eV an atom.", "In HSE06 the level to the charge +2 lies well inside the valence band, and isn't listed.", "In HSE06 the level to the charge -2 lies well inside the conduction band, and isn't listed."], "host_values": {"lattice_constants_Å": {"HSE06": [5.427, 5.524], "r²SCAN+rVV10": [5.407, 5.526], "rev-vdW-DF2": [5.435, 5.551]}, "bonds_in_HSE06_Å": {"S–S": [2.08], "Pd–S": [2.31, 2.32]}, "band_gap_eV": {"HSE06": 2.19, "screened hybrid": 2.76, "r²SCAN+rVV10": 1.44, "rev-vdW-DF2": 1.3, "r²SCAN+rVV10 with spin–orbit coupling": 1.41, "G₀W₀ from r²SCAN, on HSE06's structure": 2.49}, "valence_band_from_the_vacuum_eV": {"HSE06": -6.2, "screened hybrid": -6.53, "r²SCAN+rVV10": -5.75, "rev-vdW-DF2": -5.78, "r²SCAN+rVV10 with spin–orbit coupling": -5.75}, "static_screening_length_in_r²SCAN+rVV10_Å": 24.8, "formation_energy_eV_per_formula_unit": {"HSE06": -1.29, "r²SCAN+rVV10": -0.65, "rev-vdW-DF2": -0.58}}, "formation_energy_when_neutral_eV": {"from α-S": {"HSE06": 4.64, "r²SCAN+rVV10": 4.6, "rev-vdW-DF2": 4.18}, "S-rich": {"HSE06": 4.64, "r²SCAN+rVV10": 4.6, "rev-vdW-DF2": 4.18}, "Pd-rich": {"HSE06": 3.36, "r²SCAN+rVV10": 3.95, "rev-vdW-DF2": 3.6}}, "energy_to_part_it_into_its_two_neutral_defects_eV": {"HSE06": -0.08, "r²SCAN+rVV10": -0.36, "rev-vdW-DF2": -0.12}, "charge_with_the_Fermi_level_at_mid_gap": {"HSE06": "0", "screened hybrid": "0", "r²SCAN+rVV10": "0", "rev-vdW-DF2": "0"}, "charges_stable_within_the_gap": {"HSE06": [1, 0, -1], "screened hybrid": [1, 0, -1]}, "charge_transition_levels": [{"transition": "(+1/0)", "from_the_vacuum_eV": {"HSE06": -5.85, "screened hybrid": -5.91, "r²SCAN+rVV10": -5.86, "rev-vdW-DF2": -5.95, "r²SCAN+rVV10 with spin–orbit coupling": -5.86}, "above_the_valence_band_eV": {"HSE06": 0.35, "screened hybrid": 0.62, "r²SCAN+rVV10": -0.1, "rev-vdW-DF2": -0.17, "r²SCAN+rVV10 with spin–orbit coupling": -0.11}, "below_the_conduction_band_eV": {"HSE06": 1.83, "screened hybrid": 2.14, "r²SCAN+rVV10": 1.54, "rev-vdW-DF2": 1.47, "r²SCAN+rVV10 with spin–orbit coupling": 1.53}}, {"transition": "(0/-1)", "from_the_vacuum_eV": {"HSE06": -4.43, "screened hybrid": -4.5, "r²SCAN+rVV10": -4.49, "rev-vdW-DF2": -4.62, "r²SCAN+rVV10 with spin–orbit coupling": -4.49}, "above_the_valence_band_eV": {"HSE06": 1.77, "screened hybrid": 2.03, "r²SCAN+rVV10": 1.26, "rev-vdW-DF2": 1.16, "r²SCAN+rVV10 with spin–orbit coupling": 1.25}, "below_the_conduction_band_eV": {"HSE06": 0.42, "screened hybrid": 0.73, "r²SCAN+rVV10": 0.17, "rev-vdW-DF2": 0.14, "r²SCAN+rVV10 with spin–orbit coupling": 0.16}}], "agreement_of_the_methods": "HSE06, r²SCAN+rVV10 and rev-vdW-DF2 agree on the sign of the formation energy from the elements, and span 0.46 eV, or 10% of the largest. HSE06, screened hybrid, r²SCAN+rVV10 and rev-vdW-DF2 agree on its charge at mid-gap. From the vacuum, the 4 functionals' (+1/0) levels span 0.10 eV, or 5% of HSE06's gap. From the vacuum, the 4 functionals' (0/-1) levels span 0.19 eV, or 9% of HSE06's gap.", "states": [{"charge": 1, "method": "HSE06", "net_spin_μB": 1, "structure": "A site of S is empty, and around it Pd–Pd is 3.85 Å, against 3.87 Å in the perfect sheet. A site of S is empty, and around it Pd–Pd is 3.85 Å, against 3.87 Å in the perfect sheet. The two sites are 2.08 Å apart.", "largest_moments_μB": ["Pd 0.13", "Pd 0.13", "Pd 0.12", "Pd 0.12"], "one_electron_levels_in_the_gap_eV": {"HSE06": ["0.40: up, filled, 50% on Pd, 50% on S", "1.21: up, empty, 54% on Pd, 46% on S", "1.25: up, empty, 55% on Pd, 45% on S", "1.86: up, empty, 51% on Pd, 49% on S", "0.91: down, empty, 54% on Pd, 46% on S", "1.50: down, empty, 55% on Pd, 45% on S", "1.54: down, empty, 55% on Pd, 45% on S", "2.01: down, empty, 51% on Pd, 49% on S"], "r²SCAN+rVV10 with spin–orbit coupling": ["0.15: filled", "0.33: empty", "0.64: empty", "0.70: empty", "0.77: empty", "0.83: empty", "1.18: empty", "1.25: empty"]}, "charge_correction_eV": 0.7, "nearest_atoms": ["Pd 2.69 0.00 -0.07", "Pd -2.69 0.00 0.08", "Pd -0.01 -2.75 -0.08", "Pd 0.01 2.75 0.08", "S 2.13 -3.32 0.57", "S -2.13 3.32 -0.57", "S -2.14 -2.11 -0.66", "S 2.14 2.11 0.66", "S 3.25 -2.16 -0.72", "S -3.26 2.16 0.72"]}, {"charge": 0, "method": "HSE06", "net_spin_μB": 0, "structure": "A site of S is empty, and around it Pd–Pd is 3.74 Å, against 3.87 Å in the perfect sheet. A site of S is empty, and around it Pd–Pd is 3.74 Å, against 3.87 Å in the perfect sheet. The two sites are 2.08 Å apart.", "one_electron_levels_in_the_gap_eV": {"HSE06": ["0.70: filled, 53% on Pd, 47% on S", "1.53: empty, 57% on Pd, 43% on S", "1.61: empty, 56% on Pd, 44% on S"], "r²SCAN+rVV10 with spin–orbit coupling": ["0.34 (×2): filled", "0.84 (×2): empty", "0.95 (×2): empty"]}, "nearest_atoms": ["Pd 0.04 -2.71 -0.06", "Pd -0.04 2.71 0.06", "Pd 2.64 -0.03 -0.12", "Pd -2.64 0.03 0.13", "S -2.07 -2.04 -0.62", "S 2.07 2.04 0.62", "S 2.17 -3.34 0.60", "S -2.17 3.34 -0.60", "S 3.26 -2.19 -0.73", "S -3.26 2.19 0.73"], "next_states_found": [{"higher_by_eV": {"HSE06": 0.22}, "net_spin_μB": 2, "structure": "A site of S is empty, and around it Pd–Pd is 3.90 Å, against 3.87 Å in the perfect sheet. A site of S is empty, and around it Pd–Pd is 3.90 Å, against 3.87 Å in the perfect sheet. The two sites are 2.08 Å apart. The sheet bends by 0.2 Å across the cell."}]}, {"charge": -1, "method": "HSE06", "net_spin_μB": 1, "structure": "A site of S is empty, and around it Pd–Pd is 3.68 Å, against 3.87 Å in the perfect sheet. A site of S is empty, and around it Pd–Pd is 3.68 Å, against 3.87 Å in the perfect sheet. The two sites are 2.08 Å apart. The sheet bends by 0.2 Å across the cell.", "largest_moments_μB": ["Pd 0.39", "Pd 0.38", "Pd -0.13", "S 0.10", "S 0.09"], "one_electron_levels_in_the_gap_eV": {"HSE06": ["0.04 (×2): up, filled, 63% on S, 37% on Pd", "0.10: up, filled, 69% on S, 31% on Pd", "0.68: up, filled, 50% on Pd, 50% on S", "1.10: up, filled, 54% on Pd, 46% on S", "1.87: up, empty, 57% on Pd, 43% on S", "0.08 (×2): down, filled, 62% on S, 38% on Pd", "0.11: down, filled, 68% on S, 32% on Pd", "0.96: down, filled, 55% on Pd, 45% on S", "1.59: down, empty, 56% on Pd, 44% on S"], "r²SCAN+rVV10 with spin–orbit coupling": ["0.09 (×3): filled", "0.39: filled", "0.53: filled", "0.75: filled", "1.00: empty", "1.16: empty", "1.29: empty"]}, "charge_correction_eV": 0.68, "nearest_atoms": ["Pd -0.07 2.69 0.08", "Pd 0.07 -2.69 -0.09", "Pd -2.67 0.08 0.18", "Pd 2.67 -0.08 -0.18", "S -2.03 -1.96 -0.63", "S 2.04 1.96 0.61", "S 2.21 -3.33 0.54", "S -2.21 3.33 -0.54", "S -3.30 2.21 0.81", "S 3.31 -2.22 -0.81"], "next_states_found": [{"higher_by_eV": {"HSE06": 0.16}, "net_spin_μB": 3, "structure": "A site of S is empty, and around it Pd–Pd is 3.85 Å, against 3.87 Å in the perfect sheet. A site of S is empty, and around it Pd–Pd is 3.84 Å, against 3.87 Å in the perfect sheet. The two sites are 2.08 Å apart. The sheet bends by 0.2 Å across the cell."}]}], "run_times": ["r²SCAN+rVV10 single point in our DFT code (48 atoms): 17 s on 4 vCPUs (AMD EPYC).", "r²SCAN+rVV10 rough relaxations of the search, up to eight in turn, in our DFT code, 19 runs (46 atoms): 28 to 1,445 s each on 4 vCPUs (AMD EPYC, Intel Xeon).", "relaxations with a learned potential, and not DFT (46 atoms): 8 s on one shared H100.", "relaxations with the learned potential PET-MAD, and not DFT (46 atoms): 56 s on 16 vCPUs (Intel Xeon).", "r²SCAN+rVV10 single point in our DFT code, 7 runs (70 to 72 atoms): 18 to 51 s each on 16 vCPUs (AMD EPYC, Intel Xeon).", "r²SCAN+rVV10 relaxation in our DFT code, 10 runs (70 atoms): 47 to 206 s each on 16 vCPUs (AMD EPYC, AMD EPYC 9755, Intel Xeon, Intel Xeon 6975P-C).", "HSE06 single point in our DFT code (72 atoms): 10 s on one H200.", "HSE06 relaxation in our DFT code, 9 runs (70 atoms): 55 to 532 s each on 16 vCPUs (AMD EPYC, AMD EPYC 9755, Intel Xeon).", "HSE06 search for a lower electronic state in our DFT code, 5 runs (70 atoms): 35 to 70 s each on one H100.", "r²SCAN+rVV10 search for a lower electronic state in our DFT code, 5 runs (70 atoms): 144 to 434 s each on 16 vCPUs (AMD EPYC, Intel Xeon).", "screened hybrid single point in our DFT code (72 atoms): 20 s on one H100.", "screened hybrid single point with a search for a lower electronic state in our DFT code, 5 runs (70 atoms): 27 to 64 s each on one H100.", "rev-vdW-DF2 single point in our DFT code (72 atoms): 16 s on 16 vCPUs (AMD EPYC).", "rev-vdW-DF2 relaxation with a search for a lower electronic state in our DFT code, 5 runs (70 atoms): 37 to 158 s each on 16 vCPUs (AMD EPYC, Intel Xeon).", "r²SCAN+rVV10 spin–orbit single point in our DFT code (72 atoms): 13 s on one H100.", "r²SCAN+rVV10 spin–orbit single point with a search for a lower electronic state in our DFT code, 5 runs (70 atoms): 13 to 20 s each on one H100."]}